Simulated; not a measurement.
{"formula": "Sc3ZrCu2", "space_group": "P4mm", "property": "electric field gradients and quadrupole couplings", "method": {"name": "r²SCAN", "program": "dft", "known_error": "In our tests on 74 crystals, none a known magnet or with a U, 83 quadrupole couplings lay typically 10% from the measured ones, but small ones can be far off, and in four salts with nearly degenerate d orbitals Fe's Mössbauer splittings were mostly 1.6 to 3 times too large."}, "notes": ["The gradients are for atoms at rest. Vzz is the tensor's principal value of largest size. A coupling is the size of eQVzz/h, for the isotope's tabulated quadrupole moment Q (Stone, IAEA, INDC(NDS)-0833, 2021). A site's number counts its element's sites in the structure's order.", "The gradients are those of the magnetic state, whose order, uneven filling of the orbitals or slight distortion can give a site a gradient or an asymmetry that the structure's symmetry forbids. Where it makes a site's atoms differ, the largest is given. An NQR line leaves out the hyperfine field of that order, which would split it.", "The remaining notes are on the crystal's structure and ground state.", "r²SCAN can give a metal moments that are too large, or that the real one lacks, and can choose the wrong order."], "caution": "Some of these results are doubtful; see the notes after them.", "structure": {"cell": {"a": 3.222, "c": 11.267}, "sites": [["Sc", "1a", 0, 0, 0], ["Sc", "1a", 0, 0, 0.2916], ["Sc", "1b", 0.5, 0.5, 0.5014], ["Zr", "1b", 0.5, 0.5, 0.7996], ["Cu", "1a", 0, 0, 0.6449], ["Cu", "1b", 0.5, 0.5, 0.1489]], "relaxed_in": "r²SCAN", "starting_structure": "a calculated one from the Open Quantum Materials Database"}, "values": {"sites": {"Sc1": {"Vzz_1e21_V_per_m2": -0.41, "asymmetry": 0.0, "isotope": "45Sc", "quadrupole_coupling_size_MHz": 2.16, "highest_NQR_line_MHz": 0.463}, "Sc2": {"Vzz_1e21_V_per_m2": 0.23, "asymmetry": 0.0, "isotope": "45Sc", "quadrupole_coupling_size_MHz": 1.23, "highest_NQR_line_MHz": 0.264}, "Sc3": {"Vzz_1e21_V_per_m2": -0.06, "asymmetry": 0.0, "isotope": "45Sc", "quadrupole_coupling_size_MHz": 0.316, "highest_NQR_line_MHz": 0.068}, "Zr": {"Vzz_1e21_V_per_m2": 0.35, "asymmetry": 0.0, "isotope": "91Zr", "quadrupole_coupling_size_MHz": 1.51, "highest_NQR_line_MHz": 0.452}, "Cu1": {"Vzz_1e21_V_per_m2": -1.6, "asymmetry": 0.0, "Vzz_axis": "along c", "isotope": "63Cu", "quadrupole_coupling_size_MHz": 8.51, "highest_NQR_line_MHz": 4.26}, "Cu2": {"Vzz_1e21_V_per_m2": -0.64, "asymmetry": 0.0, "Vzz_axis": "along c", "isotope": "63Cu", "quadrupole_coupling_size_MHz": 3.4, "highest_NQR_line_MHz": 1.7}}}, "ground_state": {"method": "r²SCAN", "program": "dft", "energy_above_hull_meV_per_atom": 79, "magnetic_order": "ferromagnetic"}, "notes_on_the_results": {"notes": ["By Löwdin's projections, Cu1's d orbitals hold 9.69 electrons, and dxy + dx²−y² − (dxz + dyz)/2 − dz² is 0.00, with z along the axis of Vzz; Cu2's d orbitals hold 9.70 electrons, and dxy + dx²−y² − (dxz + dyz)/2 − dz² is 0.00, with z along the axis of Vzz. These counts move charge from anions to cations, so they compare only between sites with like neighbours, and to about 0.03 electron. A positive imbalance makes Vzz more positive, but uneven p orbitals, which aren't counted, often outweigh it.", "At Sc1, Sc2, Sc3 and Zr, a coarser mesh of k-points may change the gradient by up to a quarter, or by 0.04 × 10²¹ V/m² where it is small.", "The remaining notes are on the crystal's structure and ground state.", "Another structure of this formula, one from Alexandria in space group P4/mmm, lies 49 meV per atom below the crystal."]}, "run_times": {"this_property": ["r²SCAN single point with electric field gradients, 2 runs (6 atoms, spin-polarised): 59 s (1,568 k-points) and 1.8 min (3,240 k-points) on 16 vCPUs (Intel Xeon).", "r²SCAN single point (6 atoms, 1,024 k-points, spin-polarised): 3.5 min on 4 vCPUs (Intel Xeon).", "Together these used 58 vCPU-minutes."]}}